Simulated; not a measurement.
{"reaction": "SnMe(NMe2)3 + HF → SnMeF(NMe2)2 + HNMe2", "what": "Exchange of NMe2 in tris(dimethylamido)(methyl)tin with HF, in the gas", "ligands": {"Me": "methyl", "NMe2": "dimethylamido"}, "about": "Each species is calculated as one uncharged molecule in vacuum, in its lowest form found, whatever its form in a real solid, liquid or vapour. Molecules are chosen to fill series, and some have never been made.", "series": ["Exchange of NMe2 in Sn(NMe2)3Z with HF, in the gas", "Exchange of NMe2 in SnMe(NMe2)3 with a co-reactant, in the gas"], "method": {"program": "The DFT code, in Gaussian basis sets, with all electrons and scalar relativity (X2C).", "structures": "Shapes, conformers and spins were searched with the learned potential OrbMol-v2. The lowest few of each spin were then relaxed in PBE0-D3(BJ), which also gave the harmonic vibrations. That used x2c-TZVPPall on C and H, and the energies' basis on other atoms.", "energies": "Single points on those structures, each with a search for lower electronic states, in x2c-TZVPPall (quadruple zeta from K on) with added diffuse functions, and with no counterpoise correction. Open shells are unrestricted, and so is a singlet where that lowers it. Each species has the spin that is lowest in ωB97M-V, which is the main method. ωB97M(2) is a double hybrid.", "CCSD(T)": "On restricted Hartree–Fock orbitals, in x2c-TZVPPall, plus MP2's change on going to x2c-QZVPPall with added diffuse functions. Hf to Hg instead have cc-pwCVTZ-PP and cc-pwCVQZ-PP, with core potentials. The valence is correlated, with any shells just under it, and the rest is frozen. It isn't extrapolated to a complete basis.", "thermal_terms": "An ideal gas at 1 bar, of rigid rotors with PBE0-D3(BJ)'s unscaled harmonic vibrations. The entropy of modes under about 100 cm⁻¹ is damped by Grimme's formula. Only one conformer counts, so entropies and free energies of floppy molecules are rough. All the methods share these terms, and the spin–orbit shift.", "charges_and_bond_orders": "Intrinsic charges and spin populations come from the DFT code's own form of intrinsic atomic orbitals, and bond orders are Wiberg–Mayer indices in similar orbitals.", "spin_orbit_coupling": "Its shift is that of self-consistent two-component PBE0, in a triple-zeta basis with spin–orbit core potentials on heavy atoms. A light degenerate radical has its first-order lowering instead, and a free F, Cl or Br atom has its hydride's shift plus that lowering (an atom's from the DFT code's built-in PBE atom)."}, "check_against_measurements": "This reaction counts as unchecked, as the check had too few cases like it. On 30 measured exchange enthalpies (nearly all the mean, per ligand, of replacing all of a centre's halides, methyls or hydrides with HF or water), ωB97M-V is off by a mean of 5 kJ/mol (11%), and passes the marks that were set beforehand.", "check_of_the_search": "Of 139 random reactions that were searched again, with 2.5 times the effort and other random starts, 0 of 263 species and 2 of 32 saddles came out over 4 kJ/mol lower. The largest fall in a barrier was 41 kJ/mol (13%). The reaction enthalpies moved by a mean of 0.1 kJ/mol (0.04%). That leaves out 1 whose repeat hadn't ended.", "products_less_reactants": {"enthalpy_at_298_K_kJ_per_mol": {"ωB97M-V": -71.2, "PBE0-D3(BJ)": -68.2, "r²SCAN-D4": -78.1, "ωB97M(2)": -69.5, "CCSD(T)": -61.5}, "agreement": "The 5 values agree on its sign. They span 17 kJ/mol, or 23% of ωB97M-V's.", "its_parts_kJ_per_mol": {"ωB97M-V electronic energy": -77.4, "spin–orbit shift": 0.1, "PBE0-D3(BJ) zero-point energy": 10.0, "heating to 298 K": -4.0}, "PBE0-D3(BJ)_entropy_at_298_K_J_per_mol_K": 42, "ωB97M-V_Gibbs_energy_at_1_bar_kJ_per_mol": {"298 K": -84, "500 K": -93, "700 K": -101}, "D3(BJ)_dispersion's_part_of_PBE0's_value_kJ_per_mol": 15.7}, "barrier": {"path": "One step, in the reactant's spin, in which one molecule of the co-reactant binds to the centre, and passes a hydrogen to the leaving ligand's donor atom. No other mechanism was searched, and one may be faster. Any complex of the two reactants isn't calculated here. Where a Lewis acid meets a base such as NH3 or H2O, the barrier from their complex can be higher by 100 kJ/mol or more.", "search": "It's the lowest found in 32 tries with the learned potential OrbMol-v2, refined in PBE0-D3(BJ). Only the potential's own saddle, which lies close by, was followed downhill to both sides.", "check_against_measurements": "This kind of step is unchecked, as the check had no such case. A check on 9 measured activation energies (of β-hydride elimination from alkyls of B, Al and Ga, and of the decay of SiH4, Si2H6 and GeH4) missed its marks, as only 5 gave a saddle in PBE0. With ωB97M-V added for such saddles, 9 of the same cases give one, and ωB97M-V is off by a mean of 10 kJ/mol (6.3%), and most on Si2H6, whose saddle lies under its products. Its changes between like molecules are 83% off, and too few are clear for a verdict.", "notes": ["The saddle lies below the separate reactants, which first bind to each other."], "from_the_separate_reactants_to_the_saddle_without_tunnelling": {"enthalpy_at_298_K_kJ_per_mol": {"ωB97M-V": -59.1, "PBE0-D3(BJ)": -62.8, "r²SCAN-D4": -71.7, "ωB97M(2)": -56.6, "CCSD(T)": -52.4}, "agreement": "The 5 values agree on its sign. They span 19 kJ/mol, or 33% of ωB97M-V's.", "its_parts_kJ_per_mol": {"ωB97M-V electronic energy": -58.3, "spin–orbit shift": 0.0, "PBE0-D3(BJ) zero-point energy": 5.2, "heating to 298 K": -6.0}, "PBE0-D3(BJ)_entropy_at_298_K_J_per_mol_K": -149, "ωB97M-V_Gibbs_energy_at_1_bar_kJ_per_mol": {"298 K": -15, "500 K": 16, "700 K": 46}, "D3(BJ)_dispersion's_part_of_PBE0's_value_kJ_per_mol": -9.5}, "saddle_in_PBE0-D3(BJ)": {"imaginary_wavenumber_cm⁻¹": 232, "breaking": [{"bond": "F–H", "length_Å": 1.174, "order": 0.35}, {"bond": "Sn–N", "length_Å": 2.142, "order": 0.57}], "forming": [{"bond": "N–H", "length_Å": 1.23, "order": 0.48}, {"bond": "Sn–F", "length_Å": 2.76, "order": 0.07}], "moving_hydrogen's_intrinsic_charge_e": 0.37, "centre's_intrinsic_charge_e": 1.44, "atoms_Å": "Sn 0.000 0.000 0.000; C -2.096 -0.165 -0.294; H -2.256 -0.306 -1.359; H -2.593 0.747 0.036; H -2.481 -1.011 0.274; C 1.671 -2.426 0.439; N 1.384 -1.369 -0.501; C 1.597 -1.776 -1.872; H 2.735 -2.693 0.398; H 1.444 -2.114 1.460; H 1.100 -3.344 0.230; H 1.300 -0.990 -2.564; H 1.026 -2.681 -2.131; H 2.659 -2.007 -2.032; C 2.192 1.943 -0.907; N 0.745 1.796 -0.899; C 0.069 3.001 -0.446; H 2.658 1.010 -1.223; H 2.576 2.201 0.085; H 2.484 2.736 -1.604; H -1.011 2.884 -0.547; H 0.300 3.225 0.601; H 0.372 3.858 -1.054; C 1.668 0.488 2.481; N 0.344 0.237 1.980; C -0.691 0.657 2.885; H 2.424 0.138 1.774; H 1.857 1.557 2.674; H 1.838 -0.041 3.430; H -1.681 0.445 2.475; H -0.616 0.125 3.843; H -0.651 1.735 3.113; F -0.246 0.609 -2.680; H 0.294 1.359 -1.957"}}, "rates": {"method": "Transition-state theory for this one path, with no tunnelling or recrossing, for a free precursor molecule in 100 Pa of the co-reactant. It's capped where the step or its reverse would outrun the collisions of hard spheres 5 Å across. Where the two bind by over about 90 kJ/mol, most of the precursor can be held as their complex, and reacts more slowly than this. It's the forward rate alone, in the high-pressure limit, so a small molecule at a reactor's pressure can be far slower, and a surface far faster. The rates aren't checked against measurements, and an error of 10 kJ/mol changes one 8-fold at 300 °C. The methods share their entropies, whose error can be tenfold too, and isn't in the spread.", "200 °C": "In every method it's at the cap that the reactants' meeting sets, 10^6.9 per s, so the energies don't limit it.", "300 °C": "In every method it's at the cap that the reactants' meeting sets, 10^6.9 per s, so the energies don't limit it.", "400 °C": {"log10_of_the_rate_per_s": {"ωB97M-V": 6.9, "PBE0-D3(BJ)": 6.9, "r²SCAN-D4": 6.9, "ωB97M(2)": 6.7, "CCSD(T)": 6.4}, "spread_across_methods_in_powers_of_ten": 0.5, "at the cap that the reactants' meeting sets": ["ωB97M-V", "PBE0-D3(BJ)", "r²SCAN-D4"]}}, "species": [{"species": "SnMe(NMe2)3", "name": "tris(dimethylamido)(methyl)tin", "formula": "C7H21N3Sn", "spin": "singlet", "starts_relaxed": {"by the learned potential": 32, "by DFT, until clearly higher": 2}, "in_PBE0-D3(BJ)": {"bonds_to_the_centre": [{"ligand": "Me", "count": 1, "distances_Å": {"Sn–C": 2.135}, "bond_order": 0.85, "relaxed_force_constant_N_per_m": 215, "ligand's_intrinsic_charge_e": -0.27}, {"ligand": "NMe2", "count": 3, "distances_Å": {"Sn–N": 2.029}, "bond_order": 0.77, "relaxed_force_constant_N_per_m": 253, "ligand's_intrinsic_charge_e": -0.39}], "angles_degrees": {"C–Sn–N": [109, 120], "N–Sn–N": [101, 117]}, "centre's_charge_e": {"intrinsic": 1.41, "Bader": 2.02}, "dipole_moment_D": 1.13, "highest_filled_level_eV": -5.62, "orbital_gap_eV": 5.24, "zero_point_energy_kJ_per_mol": 736.8, "entropy_at_298_K_J_per_mol_K": 565, "strongest_harmonic_infrared_bands_[cm⁻¹,km/mol]": [[990, 306], [1238, 157], [2946, 544], [2953, 164], [3001, 378]], "atoms_Å": "Sn 0.000 0.000 0.000; C -2.044 -0.617 -0.021; H -2.443 -0.595 -1.034; H -2.629 0.054 0.607; H -2.119 -1.631 0.369; C 2.523 -1.122 -1.170; N 1.104 -1.344 -1.045; C 0.540 -1.993 -2.200; H 2.790 -0.503 -2.042; H 2.913 -0.628 -0.277; H 3.054 -2.077 -1.278; H -0.533 -2.155 -2.071; H 1.001 -2.978 -2.351; H 0.683 -1.425 -3.134; C 1.402 2.573 -0.637; N 0.108 1.942 -0.578; C -0.800 2.444 -1.576; H 2.062 2.165 0.132; H 1.312 3.653 -0.457; H 1.902 2.448 -1.611; H -1.774 1.954 -1.500; H -0.969 3.521 -1.437; H -0.436 2.307 -2.608; C 1.440 -1.167 2.366; N 1.013 0.060 1.745; C 0.744 1.111 2.692; H 1.615 -1.938 1.613; H 2.381 -1.015 2.912; H 0.708 -1.561 3.091; H 0.408 2.013 2.178; H -0.025 0.837 3.434; H 1.653 1.365 3.254"}}, {"species": "HF", "name": "hydrogen fluoride", "formula": "HF", "smiles": "F", "spin": "singlet"}, {"species": "SnMeF(NMe2)2", "name": "bis(dimethylamido)fluoro(methyl)tin", "formula": "C5H15FN2Sn", "spin": "singlet", "starts_relaxed": {"by the learned potential": 32, "by DFT, until clearly higher": 3}, "in_PBE0-D3(BJ)": {"bonds_to_the_centre": [{"ligand": "Me", "count": 1, "distances_Å": {"Sn–C": 2.126}, "bond_order": 0.85, "relaxed_force_constant_N_per_m": 219, "ligand's_intrinsic_charge_e": -0.26}, {"ligand": "F", "count": 1, "distances_Å": {"Sn–F": 1.942}, "bond_order": 0.55, "relaxed_force_constant_N_per_m": 325, "ligand's_intrinsic_charge_e": -0.62}, {"ligand": "NMe2", "count": 2, "distances_Å": {"Sn–N": 2.0}, "bond_order": 0.84, "relaxed_force_constant_N_per_m": 290, "ligand's_intrinsic_charge_e": -0.35}], "angles_degrees": {"C–Sn–F": [104], "C–Sn–N": [112, 123], "F–Sn–N": [100, 112], "N–Sn–N": [104]}, "centre's_charge_e": {"intrinsic": 1.59, "Bader": 2.13}, "dipole_moment_D": 2.88, "highest_filled_level_eV": -6.08, "orbital_gap_eV": 5.5, "zero_point_energy_kJ_per_mol": 528.5, "entropy_at_298_K_J_per_mol_K": 509, "strongest_harmonic_infrared_bands_[cm⁻¹,km/mol]": [[994, 174], [1239, 136], [2955, 254], [2973, 195], [3014, 185]], "atoms_Å": "Sn 0.000 0.000 0.000; C 1.000 -1.742 -0.697; H 0.331 -2.597 -0.613; H 1.880 -1.914 -0.081; H 1.301 -1.612 -1.735; F -0.585 -0.461 1.793; C -2.250 -0.479 -1.940; N -1.528 0.512 -1.185; C -2.307 1.691 -0.894; H -2.566 -0.069 -2.909; H -3.155 -0.834 -1.425; H -1.622 -1.348 -2.148; H -1.720 2.403 -0.311; H -2.611 2.188 -1.824; H -3.222 1.463 -0.328; C 1.742 1.875 1.560; N 0.938 1.735 0.370; C 1.396 2.540 -0.733; H 2.797 1.600 1.404; H 1.726 2.917 1.903; H 1.341 1.259 2.366; H 0.743 2.413 -1.601; H 1.375 3.603 -0.461; H 2.427 2.307 -1.046"}}, {"species": "HNMe2", "name": "dimethylamine", "formula": "C2H7N", "smiles": "CNC", "spin": "singlet"}], "run_times": ["search over shapes, conformers and spins, with the learned potential OrbMol-v2, 4 runs (2 to 32 atoms): 10 to 372 s each on 4 vCPUs (AMD EPYC).", "PBE0-D3(BJ) relaxations and vibrations, in the DFT code (32 atoms): 274 s on 16 vCPUs (AMD EPYC).", "single points in four functionals, with PBE0's charges and bond orders, in the DFT code, 2 runs (32 to 34 atoms): 107 to 111 s each on 16 vCPUs (AMD EPYC).", "PBE0-D3(BJ) relaxations and vibrations, in the DFT code, 2 runs (2 to 10 atoms): 4 to 17 s each on 4 vCPUs (AMD EPYC).", "single points in four functionals, with PBE0's charges and bond orders, in the DFT code, 2 runs (2 to 10 atoms): 9 to 28 s each on 4 vCPUs (AMD EPYC).", "PBE0-D3(BJ) relaxations and vibrations, in the DFT code (24 atoms): 400 s on 8 vCPUs (AMD EPYC).", "single points in four functionals, with PBE0's charges and bond orders, in the DFT code (24 atoms): 126 s on 8 vCPUs (AMD EPYC).", "PBE0 single points without and with spin–orbit coupling, in the DFT code, 2 runs (24 to 32 atoms): 11 to 19 s each on 8 vCPUs (AMD EPYC).", "CCSD(T) in a triple-zeta basis, and MP2 in a quadruple-zeta one, in the DFT code (32 atoms): 59 s on one H200.", "PBE0 single points without and with spin–orbit coupling, in the DFT code, 2 runs (2 to 10 atoms): 3 to 4 s each on 4 vCPUs (AMD EPYC).", "CCSD(T) in a triple-zeta basis, and MP2 in a quadruple-zeta one, in the DFT code (2 atoms): 3 s on 4 vCPUs (AMD EPYC).", "CCSD(T) in a triple-zeta basis, and MP2 in a quadruple-zeta one, in the DFT code, 2 runs (24 to 34 atoms): 24 to 72 s each on one H100.", "CCSD(T) in a triple-zeta basis, and MP2 in a quadruple-zeta one, in the DFT code (10 atoms): 11 s on 8 vCPUs (AMD EPYC).", "search for the saddle point, with the learned potential OrbMol-v2 (34 atoms): 1,509 s on 4 vCPUs (AMD EPYC).", "PBE0-D3(BJ) saddle search and vibrations, in the DFT code (34 atoms): 158 s on 16 vCPUs (AMD EPYC).", "PBE0 single points without and with spin–orbit coupling, in the DFT code (34 atoms): 14 s on 16 vCPUs (AMD EPYC)."]}